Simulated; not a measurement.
{"formula": "KTlSiTe2S", "space_group": "C2/m", "property": "band gap", "method": {"name": "HSE06, without phonons or spin–orbit coupling, but for the values that name the coupling", "program": "dft", "known_error": "In our tests on 150 semiconductors to which it gave 1 to 4 eV, HSE06 missed the measured gap by 0.3 eV on average, and was up to about 1 eV too narrow in ionic ones."}, "notes": ["HSE06's band edges were sought on its k-mesh, at points where the ground state's bands lie at or near their edges, and where its own levels pointed to a narrower gap. So a place that symmetry doesn't fix is usually taken from those bands, and is only rough.", "The change that spin–orbit coupling makes to the gap is from HSE06 made self-consistent with it.", "In our tests on 16 gaps under 4 eV, HSE06 with the coupling was 0.2 eV narrower than measured on average, and it can be 1 eV narrower in an ionic crystal.", "Coordinates of k are in the reciprocal axes of the conventional cell."], "values": {"band_gap_eV": 2.1, "gap_type": "indirect", "valence_top_at": "near k = (0.02, 0.54, −0.41)", "conduction_bottom_at": "near k = (1, 0.2, 0)", "least_direct_gap_eV": 2.22, "least_direct_gap_at": "near k = (0, 0.59, 0)", "band_gap_with_spin_orbit_eV": 1.98, "least_direct_gap_with_spin_orbit_eV": 2.06}, "structure": {"cell": {"a": 13.699, "b": 6.93, "c": 10.13, "beta": 125.87}, "sites": [["K", "4i", 0.2405, 0, 0.8475], ["Tl", "4i", 0.389, 0, 0.6139], ["Si", "4i", 0.1029, 0, 0.1713], ["Te", "4i", 0.0869, 0, 0.4009], ["Te", "4i", 0.3111, 0, 0.2483], ["S", "4g", 0, 0.2352, 0]], "relaxed_in": "r²SCAN+rVV10", "starting_structure": "a calculated one from the Open Quantum Materials Database"}, "ground_state": {"method": "r²SCAN+rVV10", "program": "dft", "energy_above_hull_meV_per_atom": 10, "band_gap_eV": 1.74, "band_gap_with_spin_orbit_eV": 1.64, "magnetic_order": "none"}, "run_times": {"this_property": ["HSE06 single point with band energies, 2 runs (12 atoms): 19 s (12 k-points, bands at 3 k-points) and 34 s (30 k-points, bands at 8 k-points) on 16 vCPUs (Intel Xeon).", "HSE06+SOC single point with band energies (12 atoms, 12 k-points, bands at 3 k-points): 61 s on 16 vCPUs (AMD EPYC).", "Together these used 30 vCPU-minutes."]}}